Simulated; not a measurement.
{"material": "ScPd₃ on 4H-SiC(000-1)", "family": "contacts to silicon carbide", "design": {"semiconductor": "4H-SiC", "face": "(000-1)", "contact": "ScPd3"}, "name": "ScPd₃ on 4H-SiC(000-1)", "semiconductor": "4H-SiC", "semiconductor_face": "(000-1)", "contact": "ScPd3", "contact_structure": "relaxed from COD 1523568", "contact_space_group": "Pm-3m", "spin": "none, so any magnetic order is left out", "terminating_element": null, "segregated_element": null, "method": "Periodic cells of alternating semiconductor and contact, each with two interfaces and its own orientation of the contact, which takes the strain. The learned potential PET-MAD chose each cell's endings and arrangement. Our DFT code then relaxed all but the semiconductor's middle in r²SCAN (PAW, 480 eV). A barrier joins r²SCAN's Fermi level to the bulk's HSE06 band edges through the electrostatic potential in that middle, with spin–orbit coupling in the valence edge. It is the named face's, and the interface energy is the mean of that face's and the opposite one's. The interface energy is against the bulk semiconductor and the strained contact, whose strain energy is the learned potential's, at the chemical potentials given, which are in the middle of any range that is left free, and against the pure element for any added atoms. That with no reservoir has each cell at the potentials that favour it least, of those that the two crystals allow. A relaxation has settled once its forces are under 0.12 eV/Å and the next step promises under 0.03 eV, or once they are under 0.35 eV/Å and two steps have gained under 0.03 eV.", "check_against_measurements": {"summary": "This method failed its comparison with measurements on such contacts. Against 8 published barriers of cleanly laid or reacted contacts on bare 6H-SiC, it was 0.39 eV off (root mean square), and 0.18 eV too high on average. Seven more, on oxygen-covered 3C-SiC, were 0.71 eV too low. Over all 15, the difference between two contacts was 0.51 eV off, which is worse than the 0.41 eV of predicting none, and had the right sign in only 12 of 23 pairs that differ by 0.2 eV or more. Most compounds, and interface energies, are unchecked. The calculated gaps are 0.11 to 0.14 eV under the measured ones in Hara's thesis (Kyoto University). So these values are this method's, and aren't known to be a real contact's.", "properties": {}}, "notes": ["on this polar face the barrier is rough, as the potential's slope in the semiconductor's middle is followed in a straight line to the face", "every interface is clean and at 0 K; the search lets the outer 3 to 4 Å of each crystal mix, which for a reactive metal can take up most or all of the contact, as that may be only 11 Å thick", "the search is short and can miss the lowest arrangement, and the barriers have no image lowering or band bending", "the k-mesh is shifted to leave out the zone's centre, so states at a band's very edge aren't sampled; a negative barrier means that the Fermi level lies in the band, and its size is rough", "VASP supplied the band edges' small steps from the k-mesh to the true extrema, and the spin–orbit shift", "the search could add or remove outer atoms, so the element that meets the contact needn't be the one that usually ends this face"], "electron_barrier_eV": 1.72, "hole_barrier_eV": 1.41, "hse06_band_gap_eV": 3.14, "interface_energy_J_per_m2": 1.42, "interface_energy_with_no_reservoir_J_per_m2": 2.02, "values_are": "means over the cells", "cells_without_a_result": 0, "barrier_standard_error_eV": 0.41, "barrier_standard_error_is": "from these cells' scatter", "chemical_potentials_against_the_elements_eV": {"Si": -0.36, "C": -0.36, "Sc": -1.77, "Pd": -0.59}, "cells": [{"contact_face": "(100)", "contact_strains_percent": [-1.5, -5.2], "area_angstrom2": 73.7, "formula": "C81Pd54Sc15Si90", "electron_barrier_eV": 1.31, "hole_barrier_eV": 1.83, "interface_energy_J_per_m2": 1.29, "rough_electron_barrier_at_the_opposite_face_eV": 1.54, "k_mesh": [6, 2, 1], "largest_force_eV_per_angstrom": 0.107, "relaxation_settled": true, "thickest_mixed_layer_angstrom": 0.0, "contact_atoms": 69, "contact_atoms_over_3.6_angstrom_from_the_semiconductors": 50, "structure_from_the_learned_potential": {"lattice_angstrom": [[4.614, 2.664, 0.0], [-9.227, 10.655, 0.0], [-0.418, 0.746, 39.068]], "species": ["Sc", "Sc", "Sc", "Sc", "Sc", "Pd", "Pd", "Pd", "Pd", "Pd", "Pd", "Pd", "Pd", "Pd", "Pd", "Pd", "Pd", "Pd", "Pd", "Pd", "Si", "Si", "Si", "Si", "Si", "Si", "Si", "Si", "Si", "C", "C", "C", "C", "C", "C", "C", "C", "C", "Si", "Si", "Si", "Si", "Si", "Si", "Si", "Si", "Si", "C", "C", "C", "C", "C", "C", "C", "C", "C", "Si", "Si", "Si", "Si", "Si", "Si", "Si", "Si", "Si", "C", "C", "C", "C", "C", "C", "C", "C", "C", "Si", "Si", "Si", "Si", "Si", "Si", "Si", "Si", "Si", "C", "C", "C", "C", "C", "C", "C", "C", "C", "Si", "Si", "Si", "Si", "Si", "Si", "Si", "Si", "Si", "C", "C", "C", "C", "C", "C", "C", "C", "C", "Si", "Si", "Si", "Si", "Si", "Si", "Si", "Si", "Si", "C", "C", "C", "C", "C", "C", "C", "C", "C", "Si", "Si", "Si", "Si", "Si", "Si", "Si", "Si", "Si", "C", "C", "C", "C", "C", "C", "C", "C", "C", "Si", "Si", "Si", "Si", "Si", "Si", "Si", "Si", "Si", "C", "C", "C", "C", "C", "C", "C", "C", "C", "Si", "Si", "Si", "Si", "Si", "Si", "Si", "Si", "Si", "C", "C", "C", "C", "C", "C", "C", "C", "C", "Si", "Si", "Si", "Si", "Si", "Si", "Si", "Si", "Si", "Pd", "Pd", "Pd", "Pd", "Pd", "Pd", "Pd", "Pd", "Pd", "Pd", "Pd", "Pd", "Pd", "Pd", "Sc", "Sc", "Sc", "Sc", "Sc", "Pd", "Pd", "Pd", "Pd", "Pd", "Pd", "Pd", "Pd", "Pd", "Pd", "Sc", "Sc", "Sc", "Sc", "Sc", "Pd", "Pd", "Pd", "Pd", "Pd", "Pd", "Pd", "Pd", "Pd", "Pd", "Pd", "Pd", "Pd", "Pd", "Pd"], "cartesian_positions_angstrom": [[-5.323, 11.896, -14.765], [0.251, 2.321, -14.748], [-6.254, 8.167, -14.754], [-2.521, 7.131, -14.741], [1.119, 6.024, -14.71], [-7.626, 10.575, -14.746], [-3.932, 9.5, -14.742], [-1.156, 4.716, -14.722], [2.528, 3.654, -14.729], [-4.849, 5.775, -14.72], [-2.965, 5.26, -12.687], [-1.567, 2.885, -12.684], [-4.477, 7.584, -12.675], [4.267, 3.057, -12.673], [-5.647, 10.095, -12.652], [-3.358, 11.458, -12.642], [1.983, 1.694, -12.594], [-2.189, 8.956, -12.565], [0.749, 4.197, -12.525], [-0.665, 6.602, -12.515], [0.006, 5.337, -10.452], [-1.51, 8.0, -10.447], [1.553, 2.688, -10.445], [-3.074, 10.656, -10.432], [-6.154, 10.658, -10.421], [-0.001, 0.012, -10.392], [-4.608, 7.988, -10.382], [-1.547, 2.662, -10.373], [-3.085, 5.329, -10.371], [-1.538, 6.22, -9.78], [-0.0, 3.556, -9.78], [-3.07, 8.883, -9.78], [-7.686, 11.55, -9.779], [-4.618, 11.549, -9.777], [-6.152, 8.876, -9.773], [1.53, 6.216, -9.756], [3.073, 3.558, -9.749], [-4.613, 6.216, -9.743], [-1.536, 6.22, -7.875], [0.002, 3.557, -7.875], [-3.072, 8.881, -7.875], [-4.615, 11.545, -7.876], [-7.688, 11.55, -7.876], [-6.154, 8.881, -7.873], [1.533, 6.217, -7.863], [3.074, 3.554, -7.862], [-4.616, 6.217, -7.858], [-4.614, 9.769, -7.259], [-1.539, 4.443, -7.257], [-7.692, 9.772, -7.258], [-3.075, 7.107, -7.253], [0.001, 1.781, -7.254], [-6.152, 12.433, -7.252], [1.535, 4.442, -7.248], [-1.541, 9.771, -7.249], [-0.003, 7.105, -7.246], [0.001, 1.779, -5.355], [-7.69, 9.77, -5.357], [-6.15, 12.431, -5.354], [-6.153, 7.106, -5.353], [-4.614, 9.769, -5.357], [-0.001, 7.104, -5.351], [-3.074, 7.106, -5.354], [1.537, 4.441, -5.352], [-1.537, 4.442, -5.356], [1.538, 0.89, -4.722], [-6.152, 8.881, -4.723], [-4.612, 11.544, -4.723], [-4.614, 6.217, -4.722], [-3.076, 8.881, -4.722], [-3.076, 3.554, -4.722], [-1.539, 6.216, -4.721], [3.076, 3.553, -4.723], [-0.0, 3.553, -4.721], [1.538, 0.888, -2.832], [-6.152, 8.879, -2.832], [-4.614, 11.543, -2.832], [-4.614, 6.215, -2.832], [-3.076, 8.879, -2.832], [-3.076, 3.552, -2.832], [-1.538, 6.215, -2.832], [3.076, 3.552, -2.832], [0.0, 3.552, -2.832], [-6.152, 10.655, -2.209], [-4.614, 7.991, -2.209], [-3.076, 10.655, -2.209], [-3.076, 5.327, -2.209], [-1.538, 7.991, -2.209], [-1.538, 2.664, -2.209], [0.0, 5.327, -2.209], [0.0, 0.0, -2.209], [1.538, 2.664, -2.209], [-6.152, 10.655, -0.315], [-4.614, 7.991, -0.315], [-3.076, 10.655, -0.315], [-3.076, 5.327, -0.315], [-1.538, 7.991, -0.315], [-1.538, 2.664, -0.315], [0.0, 5.327, -0.315], [0.0, 0.0, -0.315], [1.538, 2.664, -0.315], [1.538, 0.888, 0.315], [-6.152, 8.879, 0.315], [-4.614, 11.543, 0.315], [-4.614, 6.215, 0.315], [-3.076, 8.879, 0.315], [-3.076, 3.552, 0.315], [-1.538, 6.215, 0.315], [3.076, 3.552, 0.315], [0.0, 3.552, 0.315], [1.538, 0.888, 2.203], [-6.152, 8.879, 2.203], [-4.614, 11.543, 2.203], [-4.614, 6.215, 2.203], [-3.076, 8.879, 2.203], [-3.076, 3.552, 2.203], [-1.538, 6.215, 2.203], [3.076, 3.552, 2.203], [0.0, 3.552, 2.203], [0.0, 1.776, 2.826], [-7.69, 9.767, 2.826], [-6.152, 12.431, 2.826], [-6.152, 7.103, 2.826], [-4.614, 9.767, 2.826], [0.0, 7.103, 2.826], [-3.076, 7.103, 2.826], [1.538, 4.44, 2.826], [-1.538, 4.44, 2.826], [-0.0, 1.777, 4.717], [-7.688, 9.765, 4.717], [-6.151, 12.431, 4.716], [-6.152, 7.1, 4.721], [-4.612, 9.764, 4.719], [-0.001, 7.103, 4.723], [-3.076, 7.101, 4.723], [1.536, 4.442, 4.719], [-1.54, 4.441, 4.721], [1.538, 0.887, 5.346], [-6.15, 8.875, 5.353], [-4.613, 11.54, 5.35], [-4.615, 6.214, 5.362], [-3.075, 8.875, 5.36], [-3.078, 3.553, 5.359], [-1.539, 6.214, 5.362], [3.075, 3.553, 5.35], [-0.003, 3.554, 5.353], [-7.69, 11.54, 7.225], [3.073, 3.552, 7.231], [-4.613, 11.536, 7.231], [-6.15, 8.87, 7.236], [-0.004, 3.554, 7.235], [-3.078, 3.554, 7.245], [-3.073, 8.873, 7.246], [-4.614, 6.213, 7.25], [-1.538, 6.213, 7.25], [0.0, -0.003, 7.851], [1.532, 2.662, 7.855], [-6.154, 10.646, 7.855], [-1.54, 2.663, 7.871], [-3.075, 10.65, 7.873], [0.003, 5.326, 7.881], [-4.611, 7.991, 7.882], [-3.078, 5.329, 7.888], [-1.536, 7.985, 7.888], [-9.226, 10.652, 9.733], [-6.154, 10.644, 9.737], [1.531, 2.661, 9.737], [-1.542, 2.663, 9.761], [-3.075, 10.646, 9.764], [0.006, 5.325, 9.775], [-4.609, 7.993, 9.777], [-3.079, 5.333, 9.784], [-1.531, 7.981, 9.784], [-7.693, 11.537, 10.357], [-4.617, 11.537, 10.359], [3.072, 3.547, 10.36], [0.002, 3.541, 10.397], [-6.157, 8.88, 10.4], [-3.076, 3.555, 10.414], [-3.069, 8.871, 10.416], [-1.53, 6.205, 10.42], [-4.616, 6.222, 10.421], [-4.912, 11.695, 12.208], [-7.384, 11.714, 12.207], [3.062, 3.215, 12.211], [-0.237, 3.662, 12.273], [-6.171, 8.609, 12.278], [-2.83, 3.743, 12.291], [-4.926, 6.421, 12.293], [-1.512, 5.835, 12.292], [-2.782, 8.992, 12.295], [-8.975, 10.798, 13.665], [-3.368, 10.808, 13.704], [-1.545, 2.336, 13.707], [-3.371, 5.557, 13.81], [-1.478, 7.61, 13.81], [0.306, 5.4, 13.816], [-4.39, 8.208, 13.821], [1.329, 2.737, 13.821], [-6.189, 10.43, 13.827], [-1.565, 5.491, 16.023], [-5.235, 6.528, 16.027], [-7.955, 11.37, 16.093], [-4.405, 10.199, 16.133], [2.031, 4.377, 16.133], [-5.691, 12.674, 16.072], [-6.679, 8.882, 16.153], [-0.243, 3.06, 16.158], [-2.943, 7.864, 16.193], [0.741, 6.806, 16.195], [-3.894, 12.122, 18.12], [-4.818, 8.374, 18.172], [-2.05, 3.601, 18.147], [1.65, 2.528, 18.168], [-1.105, 7.332, 18.156], [-0.659, 1.191, 18.119], [-6.197, 10.788, 18.168], [-3.412, 6.0, 18.154], [0.246, 4.928, 18.175], [-2.503, 9.713, 18.149], [-5.74, 12.645, 20.227], [-6.653, 8.924, 20.223], [0.729, 6.791, 20.241], [-0.194, 3.062, 20.227], [-2.964, 7.851, 20.241], [-8.057, 11.313, 20.209], [-4.343, 10.255, 20.212], [-1.589, 5.463, 20.226], [2.119, 4.404, 20.214], [-5.266, 6.519, 20.223], [-3.895, 12.114, 22.271], [-4.805, 8.386, 22.287], [-2.042, 3.598, 22.299], [1.65, 2.532, 22.266], [-1.117, 7.322, 22.284], [-0.659, 1.201, 22.282], [-6.2, 10.778, 22.27], [-3.425, 5.988, 22.308], [0.266, 4.927, 22.276], [-2.498, 9.72, 22.273]]}, "structure_relaxed_in_r2scan": {"lattice_angstrom": [[4.614, 2.664, 0.0], [-9.227, 10.655, 0.0], [-0.4, 0.759, 39.065]], "species": ["Sc", "Sc", "Sc", "Sc", "Sc", "Pd", "Pd", "Pd", "Pd", "Pd", "Pd", "Pd", "Pd", "Pd", "Pd", "Pd", "Pd", "Pd", "Pd", "Pd", "Si", "Si", "Si", "Si", "Si", "Si", "Si", "Si", "Si", "C", "C", "C", "C", "C", "C", "C", "C", "C", "Si", "Si", "Si", "Si", "Si", "Si", "Si", "Si", "Si", "C", "C", "C", "C", "C", "C", "C", "C", "C", "Si", "Si", "Si", "Si", "Si", "Si", "Si", "Si", "Si", "C", "C", "C", "C", "C", "C", "C", "C", "C", "Si", "Si", "Si", "Si", "Si", "Si", "Si", "Si", "Si", "C", "C", "C", "C", "C", "C", "C", "C", "C", "Si", "Si", "Si", "Si", "Si", "Si", "Si", "Si", "Si", "C", "C", "C", "C", "C", "C", "C", "C", "C", "Si", "Si", "Si", "Si", "Si", "Si", "Si", "Si", "Si", "C", "C", "C", "C", "C", "C", "C", "C", "C", "Si", "Si", "Si", "Si", "Si", "Si", "Si", "Si", "Si", "C", "C", "C", "C", "C", "C", "C", "C", "C", "Si", "Si", "Si", "Si", "Si", "Si", "Si", "Si", "Si", "C", "C", "C", "C", "C", "C", "C", "C", "C", "Si", "Si", "Si", "Si", "Si", "Si", "Si", "Si", "Si", "C", "C", "C", "C", "C", "C", "C", "C", "C", "Si", "Si", "Si", "Si", "Si", "Si", "Si", "Si", "Si", "Pd", "Pd", "Pd", "Pd", "Pd", "Pd", "Pd", "Pd", "Pd", "Pd", "Pd", "Pd", "Pd", "Pd", "Sc", "Sc", "Sc", "Sc", "Sc", "Pd", "Pd", "Pd", "Pd", "Pd", "Pd", "Pd", "Pd", "Pd", "Pd", "Sc", "Sc", "Sc", "Sc", "Sc", "Pd", "Pd", "Pd", "Pd", "Pd", "Pd", "Pd", "Pd", "Pd", "Pd", "Pd", "Pd", "Pd", "Pd", "Pd"], "cartesian_positions_angstrom": [[-5.349, 11.888, -14.746], [0.226, 2.291, -14.745], [-6.272, 8.152, -14.738], [-2.554, 7.12, -14.743], [1.096, 6.014, -14.711], [-7.639, 10.556, -14.724], [-3.947, 9.496, -14.722], [-1.166, 4.707, -14.713], [2.478, 3.634, -14.707], [-4.888, 5.74, -14.7], [-2.968, 5.244, -12.693], [-1.582, 2.894, -12.689], [-4.52, 7.536, -12.692], [4.187, 3.042, -12.683], [-5.602, 10.084, -12.633], [-3.344, 11.5, -12.615], [1.932, 1.621, -12.551], [-2.26, 8.95, -12.531], [0.745, 4.186, -12.5], [-0.675, 6.596, -12.492], [0.013, 5.34, -10.444], [-1.504, 7.992, -10.452], [1.55, 2.697, -10.45], [-3.069, 10.656, -10.431], [-6.15, 10.66, -10.425], [0.008, 0.004, -10.416], [-4.61, 7.996, -10.408], [-1.55, 2.664, -10.384], [-3.084, 5.322, -10.382], [-1.539, 6.215, -9.777], [-0.004, 3.555, -9.778], [-3.067, 8.881, -9.784], [-7.684, 11.553, -9.783], [-4.612, 11.549, -9.767], [-6.148, 8.88, -9.763], [1.533, 6.216, -9.735], [3.08, 3.558, -9.754], [-4.608, 6.219, -9.748], [-1.531, 6.221, -7.877], [0.006, 3.558, -7.878], [-3.064, 8.883, -7.884], [-4.606, 11.548, -7.879], [-7.682, 11.554, -7.885], [-6.145, 8.885, -7.877], [1.539, 6.218, -7.86], [3.082, 3.555, -7.871], [-4.609, 6.222, -7.868], [-4.604, 9.77, -7.252], [-1.532, 4.445, -7.247], [-7.683, 9.777, -7.252], [-3.068, 7.109, -7.249], [0.006, 1.782, -7.25], [-6.145, 12.434, -7.248], [1.542, 4.44, -7.242], [-1.534, 9.773, -7.246], [0.001, 7.108, -7.24], [0.005, 1.779, -5.357], [-7.686, 9.772, -5.356], [-6.148, 12.433, -5.355], [-6.149, 7.107, -5.354], [-4.609, 9.769, -5.356], [0.001, 7.106, -5.351], [-3.071, 7.108, -5.356], [1.54, 4.441, -5.351], [-1.534, 4.443, -5.353], [1.542, 0.891, -4.72], [-6.149, 8.882, -4.721], [-4.61, 11.545, -4.721], [-4.61, 6.219, -4.72], [-3.072, 8.882, -4.719], [-3.073, 3.554, -4.719], [-1.536, 6.218, -4.718], [3.08, 3.554, -4.72], [0.002, 3.553, -4.719], [1.538, 0.888, -2.832], [-6.152, 8.879, -2.832], [-4.614, 11.543, -2.832], [-4.614, 6.215, -2.832], [-3.076, 8.879, -2.832], [-3.076, 3.552, -2.832], [-1.538, 6.215, -2.832], [3.076, 3.552, -2.832], [0.0, 3.552, -2.832], [-6.152, 10.655, -2.209], [-4.614, 7.991, -2.209], [-3.076, 10.655, -2.209], [-3.076, 5.327, -2.209], [-1.538, 7.991, -2.209], [-1.538, 2.664, -2.209], [0.0, 5.327, -2.209], [0.0, 0.0, -2.209], [1.538, 2.664, -2.209], [-6.152, 10.655, -0.315], [-4.614, 7.991, -0.315], [-3.076, 10.655, -0.315], [-3.076, 5.327, -0.315], [-1.538, 7.991, -0.315], [-1.538, 2.664, -0.315], [0.0, 5.327, -0.315], [0.0, 0.0, -0.315], [1.538, 2.664, -0.315], [1.538, 0.888, 0.315], [-6.152, 8.879, 0.315], [-4.614, 11.543, 0.315], [-4.614, 6.215, 0.315], [-3.076, 8.879, 0.315], [-3.076, 3.552, 0.315], [-1.538, 6.215, 0.315], [3.076, 3.552, 0.315], [0.0, 3.552, 0.315], [1.538, 0.888, 2.203], [-6.152, 8.879, 2.203], [-4.614, 11.543, 2.203], [-4.614, 6.215, 2.203], [-3.076, 8.879, 2.203], [-3.076, 3.552, 2.203], [-1.538, 6.215, 2.203], [3.076, 3.552, 2.203], [0.0, 3.552, 2.203], [0.0, 1.776, 2.826], [-7.69, 9.767, 2.826], [-6.152, 12.431, 2.826], [-6.152, 7.103, 2.826], [-4.614, 9.767, 2.826], [0.0, 7.103, 2.826], [-3.076, 7.103, 2.826], [1.538, 4.44, 2.826], [-1.538, 4.44, 2.826], [0.0, 1.777, 4.719], [-7.688, 9.766, 4.719], [-6.151, 12.43, 4.719], [-6.15, 7.101, 4.722], [-4.612, 9.764, 4.722], [-0.0, 7.104, 4.724], [-3.076, 7.102, 4.724], [1.537, 4.441, 4.721], [-1.538, 4.441, 4.722], [1.538, 0.887, 5.347], [-6.151, 8.876, 5.351], [-4.612, 11.542, 5.349], [-4.614, 6.215, 5.356], [-3.074, 8.878, 5.355], [-3.076, 3.553, 5.354], [-1.538, 6.215, 5.356], [3.077, 3.552, 5.349], [-0.001, 3.552, 5.351], [-7.688, 11.542, 7.231], [3.076, 3.554, 7.236], [-4.611, 11.539, 7.236], [-6.149, 8.874, 7.24], [-0.002, 3.554, 7.239], [-3.076, 3.555, 7.246], [-3.071, 8.875, 7.246], [-4.612, 6.216, 7.249], [-1.536, 6.215, 7.248], [0.002, -0.001, 7.854], [1.536, 2.664, 7.853], [-6.151, 10.65, 7.854], [-1.539, 2.665, 7.868], [-3.074, 10.651, 7.869], [0.004, 5.327, 7.872], [-4.61, 7.993, 7.872], [-3.076, 5.33, 7.876], [-1.533, 7.988, 7.876], [-9.225, 10.654, 9.743], [-6.152, 10.647, 9.742], [1.533, 2.663, 9.741], [-1.539, 2.666, 9.765], [-3.072, 10.649, 9.767], [0.008, 5.328, 9.771], [-4.607, 7.994, 9.772], [-3.075, 5.334, 9.777], [-1.529, 7.985, 9.778], [-7.685, 11.543, 10.364], [-4.619, 11.541, 10.368], [3.073, 3.545, 10.367], [0.005, 3.546, 10.391], [-6.152, 8.882, 10.393], [-3.073, 3.558, 10.407], [-3.066, 8.875, 10.409], [-1.528, 6.208, 10.409], [-4.612, 6.224, 10.41], [-4.887, 11.691, 12.222], [-7.417, 11.696, 12.221], [3.071, 3.242, 12.221], [-0.232, 3.673, 12.264], [-6.158, 8.61, 12.268], [-2.827, 3.74, 12.282], [-4.907, 6.42, 12.279], [-1.507, 5.854, 12.278], [-2.785, 8.998, 12.285], [-8.983, 10.796, 13.676], [-3.341, 10.808, 13.707], [-1.536, 2.361, 13.706], [-3.357, 5.552, 13.811], [-1.48, 7.63, 13.807], [0.288, 5.424, 13.806], [-4.378, 8.186, 13.812], [1.34, 2.752, 13.805], [-6.172, 10.431, 13.809], [-1.575, 5.471, 15.99], [-5.259, 6.526, 15.991], [-7.986, 11.349, 16.072], [-4.404, 10.209, 16.088], [2.044, 4.367, 16.084], [-5.732, 12.649, 16.183], [-6.678, 8.887, 16.19], [-0.237, 3.058, 16.192], [-2.954, 7.848, 16.216], [0.724, 6.804, 16.215], [-3.891, 12.115, 18.124], [-4.823, 8.372, 18.155], [-2.054, 3.591, 18.138], [1.641, 2.528, 18.162], [-1.114, 7.329, 18.146], [-0.663, 1.194, 18.123], [-6.2, 10.782, 18.162], [-3.419, 5.993, 18.143], [0.245, 4.924, 18.157], [-2.513, 9.71, 18.14], [-5.738, 12.645, 20.226], [-6.659, 8.918, 20.236], [0.723, 6.787, 20.241], [-0.204, 3.059, 20.238], [-2.972, 7.852, 20.241], [-8.056, 11.312, 20.199], [-4.349, 10.248, 20.201], [-1.594, 5.453, 20.204], [2.112, 4.397, 20.2], [-5.272, 6.519, 20.201], [-3.896, 12.119, 22.279], [-4.813, 8.38, 22.294], [-2.051, 3.592, 22.302], [1.646, 2.523, 22.271], [-1.121, 7.32, 22.279], [-0.668, 1.198, 22.291], [-6.197, 10.779, 22.277], [-3.43, 5.987, 22.305], [0.26, 4.922, 22.277], [-2.507, 9.72, 22.276]]}}, {"contact_face": "(110)", "contact_strains_percent": [3.2, -5.2], "area_angstrom2": 65.5, "formula": "C72Pd43Sc14Si77", "electron_barrier_eV": 2.13, "hole_barrier_eV": 1.0, "interface_energy_J_per_m2": 1.54, "rough_electron_barrier_at_the_opposite_face_eV": 1.49, "k_mesh": [6, 2, 1], "largest_force_eV_per_angstrom": 0.107, "relaxation_settled": true, "thickest_mixed_layer_angstrom": 0.0, "contact_atoms": 57, "contact_atoms_over_3.6_angstrom_from_the_semiconductors": 40, "structure_from_the_learned_potential": {"lattice_angstrom": [[4.614, 2.664, 0.0], [-6.152, 10.655, 0.0], [-1.04, -2.806, 37.861]], "species": ["Pd", "Pd", "Pd", "Pd", "Pd", "Pd", "Pd", "Sc", "Sc", "Pd", "Sc", "Pd", "Pd", "Pd", "Pd", "Pd", "Pd", "Pd", "Si", "Si", "Si", "Si", "Si", "Si", "Si", "Si", "C", "C", "C", "C", "C", "C", "C", "C", "Si", "Si", "Si", "Si", "Si", "Si", "Si", "Si", "C", "C", "C", "C", "C", "C", "C", "C", "Si", "Si", "Si", "Si", "Si", "Si", "Si", "Si", "C", "C", "C", "C", "C", "C", "C", "C", "Si", "Si", "Si", "Si", "Si", "Si", "Si", "Si", "C", "C", "C", "C", "C", "C", "C", "C", "Si", "Si", "Si", "Si", "Si", "Si", "Si", "Si", "C", "C", "C", "C", "C", "C", "C", "C", "Si", "Si", "Si", "Si", "Si", "Si", "Si", "Si", "C", "C", "C", "C", "C", "C", "C", "C", "Si", "Si", "Si", "Si", "Si", "Si", "Si", "Si", "C", "C", "C", "C", "C", "C", "C", "C", "Si", "Si", "Si", "Si", "Si", "Si", "Si", "Si", "C", "C", "C", "C", "C", "C", "C", "C", "Si", "Si", "Si", "Si", "Si", "Si", "Si", "Si", "C", "C", "C", "C", "C", "C", "C", "C", "Si", "Si", "Si", "Si", "Si", "Pd", "Sc", "Sc", "Pd", "Pd", "Pd", "Pd", "Pd", "Pd", "Pd", "Pd", "Pd", "Sc", "Sc", "Sc", "Pd", "Pd", "Pd", "Pd", "Pd", "Pd", "Sc", "Sc", "Sc", "Pd", "Pd", "Pd", "Pd", "Pd", "Pd", "Pd", "Pd", "Pd", "Sc", "Sc", "Sc", "Pd", "Pd", "Pd"], "cartesian_positions_angstrom": [[-1.624, 2.961, -15.397], [-1.38, 7.816, -15.408], [-5.727, 10.042, -15.411], [-3.416, 11.376, -15.409], [0.682, 4.299, -15.318], [-3.689, 6.474, -15.317], [0.582, 1.837, -13.968], [2.884, 3.162, -13.907], [-1.276, 10.281, -13.923], [-3.576, 8.927, -13.956], [0.81, 6.707, -13.831], [-1.504, 5.391, -13.859], [2.982, 5.554, -12.66], [-1.36, 7.886, -12.66], [-5.723, 10.081, -12.631], [-3.438, 11.337, -12.612], [0.641, 4.158, -12.45], [-3.642, 6.612, -12.445], [1.518, 2.722, -10.471], [-4.571, 7.939, -10.45], [1.507, 8.045, -10.418], [0.033, 5.292, -10.417], [-3.069, 10.694, -10.412], [-1.531, 13.291, -10.415], [3.065, 5.341, -10.372], [-1.506, 8.0, -10.368], [-3.072, 8.895, -9.809], [-1.52, 6.2, -9.798], [1.524, 0.925, -9.798], [3.078, 3.545, -9.797], [1.524, 6.25, -9.777], [-1.503, 11.516, -9.77], [-0.01, 3.544, -9.716], [-0.003, 8.882, -9.68], [-3.077, 8.887, -7.892], [1.533, 0.902, -7.892], [3.076, 3.548, -7.891], [-1.532, 6.21, -7.882], [-1.526, 11.534, -7.878], [1.531, 6.229, -7.875], [-0.0, 3.551, -7.847], [-0.001, 8.884, -7.827], [-3.072, 12.43, -7.268], [-4.611, 9.776, -7.267], [1.543, 4.445, -7.259], [-3.066, 7.112, -7.255], [-0.004, 1.772, -7.251], [-1.543, 4.443, -7.247], [-0.004, 7.1, -7.239], [-1.546, 9.769, -7.24], [-3.074, 12.432, -5.362], [0.0, 1.774, -5.355], [-1.542, 9.77, -5.349], [-4.612, 9.772, -5.361], [-0.001, 7.101, -5.347], [-3.07, 7.11, -5.354], [1.542, 4.443, -5.357], [-1.54, 4.443, -5.351], [-1.536, 11.547, -4.725], [1.54, 0.89, -4.725], [0.002, 8.882, -4.724], [-3.078, 8.882, -4.72], [1.539, 6.216, -4.72], [-1.539, 6.216, -4.718], [3.076, 3.551, -4.724], [0.002, 3.553, -4.726], [-1.538, 11.543, -2.832], [1.538, 0.888, -2.832], [0.0, 8.879, -2.832], [-3.076, 8.879, -2.832], [1.538, 6.215, -2.832], [-1.538, 6.215, -2.832], [3.076, 3.552, -2.832], [0.0, 3.552, -2.832], [0.0, 10.655, -2.209], [-3.076, 10.655, -2.209], [-3.076, 5.327, -2.209], [-1.538, 7.991, -2.209], [-1.538, 2.664, -2.209], [0.0, 5.327, -2.209], [0.0, 0.0, -2.209], [1.538, 2.664, -2.209], [0.0, 10.655, -0.315], [-3.076, 10.655, -0.315], [-3.076, 5.327, -0.315], [-1.538, 7.991, -0.315], [-1.538, 2.664, -0.315], [0.0, 5.327, -0.315], [0.0, 0.0, -0.315], [1.538, 2.664, -0.315], [-1.538, 11.543, 0.315], [1.538, 0.888, 0.315], [0.0, 8.879, 0.315], [-3.076, 8.879, 0.315], [1.538, 6.215, 0.315], [-1.538, 6.215, 0.315], [3.076, 3.552, 0.315], [0.0, 3.552, 0.315], [-1.538, 11.543, 2.203], [1.538, 0.888, 2.203], [0.0, 8.879, 2.203], [-3.076, 8.879, 2.203], [1.538, 6.215, 2.203], [-1.538, 6.215, 2.203], [3.076, 3.552, 2.203], [0.0, 3.552, 2.203], [-3.076, 12.431, 2.826], [0.0, 1.776, 2.826], [-1.538, 9.767, 2.826], [-4.614, 9.767, 2.826], [0.0, 7.103, 2.826], [-3.076, 7.103, 2.826], [1.538, 4.44, 2.826], [-1.538, 4.44, 2.826], [-3.082, 12.43, 4.731], [-0.003, 1.772, 4.732], [-1.537, 9.771, 4.72], [-4.618, 9.772, 4.725], [0.005, 7.103, 4.718], [-3.071, 7.105, 4.717], [1.538, 4.434, 4.728], [-1.534, 4.435, 4.722], [-1.542, 11.546, 5.358], [1.532, 0.885, 5.374], [0.004, 8.882, 5.34], [-3.077, 8.884, 5.341], [1.54, 6.212, 5.348], [-1.534, 6.213, 5.339], [3.074, 3.546, 5.37], [0.001, 3.546, 5.362], [-3.074, 8.883, 7.224], [-1.535, 6.208, 7.224], [0.006, 8.876, 7.225], [1.54, 6.211, 7.24], [-1.543, 11.549, 7.251], [0.005, 3.543, 7.263], [3.069, 3.54, 7.273], [1.528, 0.886, 7.281], [-1.541, 7.987, 7.817], [-4.612, 7.999, 7.834], [-3.069, 5.325, 7.846], [0.0, 5.328, 7.856], [3.073, 5.32, 7.868], [-3.073, 10.651, 7.877], [1.538, 2.656, 7.904], [-1.547, 13.308, 7.926], [-1.509, 7.995, 9.699], [-4.588, 7.955, 9.717], [1.524, 8.002, 9.754], [0.002, 5.304, 9.76], [-1.518, 2.685, 9.77], [-3.1, 10.65, 9.778], [1.513, 2.65, 9.839], [0.011, 0.009, 9.857], [-0.002, 8.873, 10.29], [-1.531, 6.22, 10.347], [-3.064, 8.862, 10.351], [1.528, 6.235, 10.359], [-0.007, 3.562, 10.394], [-1.522, 11.504, 10.425], [3.064, 3.566, 10.443], [-4.602, 11.526, 10.448], [-1.249, 10.948, 12.192], [-1.679, 6.537, 12.2], [-2.836, 8.557, 12.217], [1.599, 6.075, 12.243], [2.814, 3.965, 12.299], [-0.162, 8.845, 12.471], [-0.136, 3.743, 12.632], [-4.431, 11.199, 12.655], [-2.389, 5.023, 13.887], [-0.082, 6.311, 13.934], [-4.471, 8.671, 13.992], [-2.233, 10.007, 14.076], [1.962, 2.731, 14.117], [-0.311, 1.427, 14.127], [-2.275, 7.464, 15.339], [-0.224, 3.911, 15.456], [-4.336, 11.021, 15.549], [2.091, 5.238, 15.456], [0.025, 8.798, 15.47], [-2.02, 12.36, 15.535], [-0.364, 1.49, 16.908], [-2.413, 5.023, 16.768], [-4.452, 8.551, 16.823], [1.949, 2.823, 16.889], [-0.099, 6.357, 16.793], [-2.139, 9.893, 16.855], [-0.238, 3.93, 18.293], [-2.27, 7.448, 18.204], [-4.328, 11.013, 18.316], [2.066, 5.267, 18.254], [0.036, 8.78, 18.256], [-2.018, 12.346, 18.28], [1.937, 2.816, 19.669], [-0.095, 6.357, 19.672], [-2.145, 9.895, 19.652], [-0.374, 1.484, 19.707], [-2.402, 5.027, 19.633], [-4.45, 8.562, 19.646], [2.07, 5.252, 21.144], [0.031, 8.776, 21.11], [-2.025, 12.354, 21.112], [-0.236, 3.92, 21.112], [-2.275, 7.451, 21.069], [-4.336, 11.022, 21.096]]}, "structure_relaxed_in_r2scan": {"lattice_angstrom": [[4.614, 2.664, 0.0], [-6.152, 10.655, 0.0], [-1.024, -2.796, 37.829]], "species": ["Pd", "Pd", "Pd", "Pd", "Pd", "Pd", "Pd", "Sc", "Sc", "Pd", "Sc", "Pd", "Pd", "Pd", "Pd", "Pd", "Pd", "Pd", "Si", "Si", "Si", "Si", "Si", "Si", "Si", "Si", "C", "C", "C", "C", "C", "C", "C", "C", "Si", "Si", "Si", "Si", "Si", "Si", "Si", "Si", "C", "C", "C", "C", "C", "C", "C", "C", "Si", "Si", "Si", "Si", "Si", "Si", "Si", "Si", "C", "C", "C", "C", "C", "C", "C", "C", "Si", "Si", "Si", "Si", "Si", "Si", "Si", "Si", "C", "C", "C", "C", "C", "C", "C", "C", "Si", "Si", "Si", "Si", "Si", "Si", "Si", "Si", "C", "C", "C", "C", "C", "C", "C", "C", "Si", "Si", "Si", "Si", "Si", "Si", "Si", "Si", "C", "C", "C", "C", "C", "C", "C", "C", "Si", "Si", "Si", "Si", "Si", "Si", "Si", "Si", "C", "C", "C", "C", "C", "C", "C", "C", "Si", "Si", "Si", "Si", "Si", "Si", "Si", "Si", "C", "C", "C", "C", "C", "C", "C", "C", "Si", "Si", "Si", "Si", "Si", "Si", "Si", "Si", "C", "C", "C", "C", "C", "C", "C", "C", "Si", "Si", "Si", "Si", "Si", "Pd", "Sc", "Sc", "Pd", "Pd", "Pd", "Pd", "Pd", "Pd", "Pd", "Pd", "Pd", "Sc", "Sc", "Sc", "Pd", "Pd", "Pd", "Pd", "Pd", "Pd", "Sc", "Sc", "Sc", "Pd", "Pd", "Pd", "Pd", "Pd", "Pd", "Pd", "Pd", "Pd", "Sc", "Sc", "Sc", "Pd", "Pd", "Pd"], "cartesian_positions_angstrom": [[-1.625, 2.967, -15.406], [-1.401, 7.801, -15.401], [-5.728, 10.031, -15.391], [-3.429, 11.375, -15.38], [0.677, 4.298, -15.264], [-3.709, 6.463, -15.277], [0.578, 1.831, -13.928], [2.876, 3.163, -13.915], [-1.293, 10.27, -13.926], [-3.591, 8.916, -13.921], [0.796, 6.698, -13.855], [-1.521, 5.387, -13.823], [2.954, 5.545, -12.686], [-1.37, 7.88, -12.666], [-5.742, 10.056, -12.627], [-3.449, 11.326, -12.596], [0.632, 4.14, -12.416], [-3.662, 6.607, -12.436], [1.523, 2.708, -10.476], [-4.57, 7.939, -10.448], [1.507, 8.043, -10.418], [0.024, 5.313, -10.412], [-3.06, 10.682, -10.403], [-1.538, 13.292, -10.416], [3.051, 5.33, -10.394], [-1.505, 8.002, -10.37], [-3.065, 8.892, -9.796], [-1.522, 6.208, -9.791], [1.526, 0.916, -9.806], [3.078, 3.543, -9.799], [1.526, 6.252, -9.783], [-1.5, 11.514, -9.772], [-0.02, 3.542, -9.748], [-0.006, 8.88, -9.676], [-3.07, 8.888, -7.882], [1.538, 0.902, -7.892], [3.08, 3.548, -7.893], [-1.529, 6.214, -7.876], [-1.518, 11.532, -7.876], [1.534, 6.234, -7.877], [0.0, 3.552, -7.862], [0.002, 8.886, -7.824], [-3.067, 12.429, -7.269], [-4.606, 9.777, -7.263], [1.544, 4.446, -7.266], [-3.063, 7.112, -7.249], [0.0, 1.775, -7.255], [-1.537, 4.444, -7.248], [0.0, 7.102, -7.235], [-1.54, 9.77, -7.231], [-3.073, 12.431, -5.361], [0.001, 1.775, -5.355], [-1.54, 9.77, -5.344], [-4.612, 9.772, -5.358], [0.001, 7.1, -5.344], [-3.069, 7.108, -5.35], [1.542, 4.442, -5.359], [-1.538, 4.441, -5.35], [-1.536, 11.547, -4.726], [1.54, 0.89, -4.728], [0.003, 8.881, -4.724], [-3.077, 8.882, -4.721], [1.54, 6.215, -4.723], [-1.537, 6.215, -4.72], [3.077, 3.552, -4.73], [0.002, 3.553, -4.729], [-1.538, 11.543, -2.832], [1.538, 0.888, -2.832], [0.0, 8.879, -2.832], [-3.076, 8.879, -2.832], [1.538, 6.215, -2.832], [-1.538, 6.215, -2.832], [3.076, 3.552, -2.832], [0.0, 3.552, -2.832], [0.0, 10.655, -2.209], [-3.076, 10.655, -2.209], [-3.076, 5.327, -2.209], [-1.538, 7.991, -2.209], [-1.538, 2.664, -2.209], [0.0, 5.327, -2.209], [0.0, 0.0, -2.209], [1.538, 2.664, -2.209], [0.0, 10.655, -0.315], [-3.076, 10.655, -0.315], [-3.076, 5.327, -0.315], [-1.538, 7.991, -0.315], [-1.538, 2.664, -0.315], [0.0, 5.327, -0.315], [0.0, 0.0, -0.315], [1.538, 2.664, -0.315], [-1.538, 11.543, 0.315], [1.538, 0.888, 0.315], [0.0, 8.879, 0.315], [-3.076, 8.879, 0.315], [1.538, 6.215, 0.315], [-1.538, 6.215, 0.315], [3.076, 3.552, 0.315], [0.0, 3.552, 0.315], [-1.538, 11.543, 2.203], [1.538, 0.888, 2.203], [0.0, 8.879, 2.203], [-3.076, 8.879, 2.203], [1.538, 6.215, 2.203], [-1.538, 6.215, 2.203], [3.076, 3.552, 2.203], [0.0, 3.552, 2.203], [-3.076, 12.431, 2.826], [0.0, 1.776, 2.826], [-1.538, 9.767, 2.826], [-4.614, 9.767, 2.826], [0.0, 7.103, 2.826], [-3.076, 7.103, 2.826], [1.538, 4.44, 2.826], [-1.538, 4.44, 2.826], [-3.08, 12.431, 4.731], [-0.002, 1.772, 4.732], [-1.537, 9.772, 4.72], [-4.617, 9.771, 4.725], [0.003, 7.101, 4.717], [-3.074, 7.104, 4.716], [1.539, 4.434, 4.727], [-1.535, 4.434, 4.721], [-1.541, 11.547, 5.358], [1.534, 0.886, 5.373], [0.002, 8.881, 5.338], [-3.076, 8.884, 5.34], [1.539, 6.212, 5.347], [-1.536, 6.212, 5.336], [3.075, 3.548, 5.368], [0.002, 3.547, 5.359], [-3.074, 8.885, 7.222], [-1.535, 6.208, 7.22], [0.006, 8.879, 7.221], [1.538, 6.211, 7.237], [-1.542, 11.551, 7.252], [0.004, 3.544, 7.256], [3.069, 3.542, 7.271], [1.53, 0.889, 7.278], [-1.541, 7.988, 7.814], [-4.61, 8.0, 7.837], [-3.07, 5.327, 7.842], [-0.002, 5.328, 7.858], [3.071, 5.325, 7.866], [-3.071, 10.651, 7.88], [1.536, 2.66, 7.904], [-1.547, 13.311, 7.924], [-1.516, 7.992, 9.688], [-4.595, 7.954, 9.717], [1.52, 7.999, 9.74], [-0.003, 5.303, 9.758], [-1.521, 2.69, 9.762], [-3.1, 10.646, 9.78], [1.51, 2.655, 9.838], [0.011, 0.013, 9.855], [-0.009, 8.869, 10.291], [-1.544, 6.222, 10.347], [-3.066, 8.85, 10.364], [1.522, 6.238, 10.359], [-0.015, 3.564, 10.412], [-1.521, 11.504, 10.43], [3.064, 3.573, 10.435], [-4.599, 11.529, 10.442], [-1.249, 10.963, 12.19], [-1.662, 6.5, 12.188], [-2.834, 8.548, 12.215], [1.598, 6.088, 12.224], [2.823, 3.953, 12.274], [-0.174, 8.837, 12.45], [-0.128, 3.752, 12.652], [-4.448, 11.2, 12.634], [-2.387, 5.01, 13.886], [-0.069, 6.308, 13.934], [-4.47, 8.652, 13.984], [-2.229, 10.008, 14.054], [1.965, 2.753, 14.104], [-0.329, 1.441, 14.117], [-2.272, 7.472, 15.347], [-0.223, 3.912, 15.466], [-4.334, 11.019, 15.504], [2.092, 5.238, 15.528], [0.038, 8.787, 15.487], [-2.026, 12.375, 15.553], [-0.357, 1.486, 16.901], [-2.41, 5.028, 16.756], [-4.451, 8.556, 16.801], [1.95, 2.814, 16.868], [-0.098, 6.354, 16.789], [-2.141, 9.901, 16.827], [-0.238, 3.935, 18.288], [-2.27, 7.454, 18.197], [-4.328, 11.011, 18.299], [2.07, 5.265, 18.252], [0.033, 8.786, 18.243], [-2.016, 12.345, 18.277], [1.931, 2.808, 19.649], [-0.093, 6.359, 19.68], [-2.151, 9.898, 19.652], [-0.372, 1.483, 19.721], [-2.396, 5.036, 19.62], [-4.447, 8.564, 19.649], [2.072, 5.256, 21.108], [0.032, 8.784, 21.076], [-2.02, 12.356, 21.083], [-0.234, 3.921, 21.109], [-2.274, 7.453, 21.075], [-4.331, 11.027, 21.097]]}}], "notes_on_the_results": {"notes": ["the search could add or remove atoms at the chemical potentials given, as if from a reservoir, and the interface energy includes what that gained; had the two crystals been their only source, with pure elements left over, the same cells would give 2.02 J/m², or less if those elements reacted in turn"]}, "run_times": ["structure search with the learned potential PET-MAD, 3 runs (74 to 240 atoms): 294 to 1,464 s each on 16 vCPUs (AMD EPYC).", "r²SCAN relaxation in our DFT code, 2 runs (206 to 240 atoms): 293 to 467 s each on 16 vCPUs (Intel Xeon).", "r²SCAN single point in our DFT code (240 atoms): 1,590 s on 16 vCPUs (Intel Xeon).", "r²SCAN single point in our DFT code (206 atoms): 383 s on 16 vCPUs (Intel Xeon)."]}